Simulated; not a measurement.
{"material": "W(110) on V-ended SrVO₃(001) (cubic perovskite structure)", "family": "metal films on metallic oxides", "design": {"metal": "W(110)", "substrate": "SrVO3(001):V"}, "interface": "W(110) on V-ended SrVO₃(001) (cubic perovskite structure)", "metal_structure": "bcc", "model": "A clean film on a clean face, at 0 K. It is strained to a common cell with at least six of its atoms to a layer, and never to a smaller one or a multiple of that, even where the two lattices match, so it usually meets the face at many different sites. The work of adhesion is the work to part them, or twice the metal's surface energy if that is less. The contact angle follows from it by the Young–Dupré equation.", "method": "r²SCAN+rVV10 with PAW at 450 eV, in the DFT code. The learned potential PET-MAD searched for the face's reconstruction and the film's placing, and DFT relaxed the lowest that it found, with the ceramic's lower half held and the film's outer layers rigid. There is no dipole correction. Each material's crystal and surface energy, and an insulator's band edges, were calculated once beforehand, and aren't among this design's timed runs.", "check_against_measurements": {"summary": "No measurement of wetting was found for these crystals, so the values are unchecked. On insulating oxides and halides, the same method's changes were 0.73 J/m² off, against 0.84 for predicting none.", "properties": {}}, "warnings": ["This face's ending names its highest atoms, or an ionic crystal's highest cation, which needn't make up its whole outer plane."], "caution": "Some of these results are doubtful; see the notes after them.", "work_of_adhesion_J_per_m2": 3.62, "work_to_part_J_per_m2": 3.62, "work_to_part_before_sides_relax_J_per_m2": 4.41, "work_to_part_by_PET_MAD_J_per_m2": 2.95, "given_back_as_sides_relax_J_per_m2": {"film": 0.15, "ceramic": 0.64}, "contact_angle_degrees": 94, "metal_surface_energy_J_per_m2": 3.91, "ceramic_surface_energy_mean_of_both_faces_J_per_m2": 1.51, "first_layer_above_highest_ceramic_atom_angstrom": 1.77, "first_layer_to_nearest_ceramic_atom": {"W–Sr": {"least_angstrom": 4.23, "mean_angstrom": 4.35, "film_atoms": 6, "film_atoms_near_the_least": 6, "near_means_within_angstrom": 0.35}, "W–O": {"least_angstrom": 2.11, "mean_angstrom": 2.14, "film_atoms": 6, "film_atoms_near_the_least": 6, "near_means_within_angstrom": 0.35}, "W–V": {"least_angstrom": 2.53, "mean_angstrom": 2.64, "film_atoms": 6, "film_atoms_near_the_least": 6, "near_means_within_angstrom": 0.35}}, "in_the_top_angstrom_of_a_cell_of_the_bare_face": "2 O and 1 V", "area_angstrom2": 43.7, "film_principal_strains": [0.0459, -0.0139], "angle_as_laid_between_film_shortest_in_plane_bond_and_face_shortest_repeat_degrees": 26.6, "k_mesh": [5, 3, 1], "crystals": ["SrVO₃ is indexed in Pm-3m, with a = 3.818 Å, as DFT relaxed it. It started from the Crystallography Open Database's entry 1512117, which PET-MAD relaxed first."], "structure_relaxed_by_PET_MAD": {"cell_angstrom": [[3.818, 3.818, 0.0], [-7.636, 3.818, 0.0], [0.0, 0.0, 29.344]], "elements": ["Sr", "Sr", "Sr", "O", "O", "O", "V", "V", "V", "O", "O", "O", "O", "O", "O", "Sr", "Sr", "Sr", "O", "O", "O", "V", "V", "V", "O", "O", "O", "O", "O", "O", "Sr", "Sr", "Sr", "O", "O", "O", "V", "V", "V", "O", "O", "O", "O", "O", "O", "W", "W", "W", "W", "W", "W", "W", "W", "W", "W", "W", "W", "W", "W", "W", "W", "W", "W", "W", "W", "W", "W", "W", "W"], "positions_angstrom": [[-3.818, 3.818, 5.658], [0.0, 0.0, 5.658], [0.0, 3.818, 5.658], [-1.909, 5.727, 5.5], [1.909, 1.909, 5.5], [-1.909, 1.909, 5.5], [-1.908, 5.727, 7.398], [-5.726, 5.727, 7.398], [-1.908, 1.909, 7.398], [-3.818, 5.727, 7.411], [0.0, 1.909, 7.411], [-3.818, 1.909, 7.411], [-1.908, 3.818, 7.411], [-5.726, 3.818, 7.411], [1.909, 3.818, 7.411], [-3.818, 3.818, 9.326], [0.0, 0.0, 9.326], [-0.0, 3.818, 9.326], [-1.909, 5.727, 9.326], [1.909, 1.909, 9.326], [-1.909, 1.909, 9.326], [-1.923, 5.735, 11.236], [1.921, 1.902, 11.235], [-1.91, 1.91, 11.258], [-3.817, 5.728, 11.238], [0.007, 1.908, 11.263], [-3.824, 1.91, 11.262], [-1.912, 3.824, 11.266], [-5.726, 3.818, 11.234], [1.912, 3.813, 11.265], [-3.836, 3.787, 13.146], [-7.619, 3.85, 13.144], [-0.002, 3.819, 13.104], [-1.968, 5.792, 13.221], [1.97, 1.845, 13.219], [-1.909, 1.91, 13.178], [-1.875, 5.588, 15.118], [-5.757, 5.866, 15.112], [-1.906, 1.91, 15.156], [-3.816, 5.725, 15.417], [0.025, 2.07, 15.108], [-0.019, 5.559, 15.111], [-2.097, 3.78, 15.099], [-5.726, 3.818, 15.441], [2.097, 3.855, 15.096], [-2.865, 6.704, 17.162], [-0.164, 5.465, 17.21], [-5.473, 7.842, 17.205], [-0.95, 8.573, 17.161], [1.66, 7.433, 17.206], [-3.646, 9.814, 17.208], [-3.194, 8.269, 19.386], [-0.618, 7.016, 19.386], [1.912, 5.732, 19.42], [-5.1, 6.337, 19.395], [-2.529, 5.127, 19.396], [0.003, 3.824, 19.408], [-2.862, 6.686, 21.609], [-0.316, 5.413, 21.609], [-5.407, 7.958, 21.609], [-0.953, 8.594, 21.609], [1.592, 7.322, 21.609], [-3.498, 9.867, 21.609], [-3.18, 8.276, 23.844], [-0.634, 7.004, 23.844], [1.911, 5.731, 23.844], [-5.089, 6.367, 23.844], [-2.544, 5.095, 23.844], [0.002, 3.822, 23.844]]}, "structure_relaxed_by_DFT": {"cell_angstrom": [[3.818, 3.818, 0.0], [-7.636, 3.818, 0.0], [0.0, 0.0, 29.344]], "elements": ["Sr", "Sr", "Sr", "O", "O", "O", "V", "V", "V", "O", "O", "O", "O", "O", "O", "Sr", "Sr", "Sr", "O", "O", "O", "V", "V", "V", "O", "O", "O", "O", "O", "O", "Sr", "Sr", "Sr", "O", "O", "O", "V", "V", "V", "O", "O", "O", "O", "O", "O", "W", "W", "W", "W", "W", "W", "W", "W", "W", "W", "W", "W", "W", "W", "W", "W", "W", "W", "W", "W", "W", "W", "W", "W"], "positions_angstrom": [[-3.818, 3.818, 5.658], [0.0, 0.0, 5.658], [0.0, 3.818, 5.658], [-1.909, 5.727, 5.5], [1.909, 1.909, 5.5], [-1.909, 1.909, 5.5], [-1.908, 5.727, 7.398], [-5.726, 5.727, 7.398], [-1.908, 1.909, 7.398], [-3.818, 5.727, 7.411], [0.0, 1.909, 7.411], [-3.818, 1.909, 7.411], [-1.908, 3.818, 7.411], [-5.726, 3.818, 7.411], [1.909, 3.818, 7.411], [-3.818, 3.818, 9.326], [0.0, 0.0, 9.326], [0.0, 3.818, 9.326], [-1.909, 5.727, 9.326], [1.909, 1.909, 9.326], [-1.909, 1.909, 9.326], [-1.925, 5.735, 11.21], [1.926, 1.9, 11.209], [-1.908, 1.909, 11.236], [-3.818, 5.727, 11.216], [0.005, 1.908, 11.255], [-3.822, 1.909, 11.255], [-1.914, 3.822, 11.256], [-5.727, 3.818, 11.22], [1.914, 3.813, 11.256], [-3.834, 3.784, 13.127], [-7.618, 3.851, 13.128], [0.0, 3.818, 13.084], [-1.98, 5.789, 13.186], [1.981, 1.848, 13.186], [-1.908, 1.909, 13.168], [-1.873, 5.587, 15.077], [-5.761, 5.867, 15.076], [-1.908, 1.909, 15.15], [-3.817, 5.728, 15.404], [0.024, 2.106, 15.094], [-0.022, 5.526, 15.092], [-2.12, 3.78, 15.09], [-5.724, 3.818, 15.377], [2.12, 3.856, 15.091], [-2.848, 6.701, 17.135], [-0.164, 5.46, 17.193], [-5.473, 7.858, 17.198], [-0.968, 8.574, 17.135], [1.656, 7.416, 17.198], [-3.652, 9.812, 17.195], [-3.192, 8.259, 19.359], [-0.624, 7.015, 19.358], [1.91, 5.729, 19.414], [-5.098, 6.336, 19.358], [-2.536, 5.122, 19.357], [0.001, 3.82, 19.383], [-2.862, 6.684, 21.578], [-0.317, 5.412, 21.578], [-5.407, 7.957, 21.578], [-0.953, 8.593, 21.578], [1.592, 7.32, 21.578], [-3.498, 9.866, 21.578], [-3.18, 8.275, 23.814], [-0.635, 7.002, 23.814], [1.91, 5.73, 23.814], [-5.089, 6.366, 23.814], [-2.544, 5.094, 23.814], [0.001, 3.821, 23.814]]}, "notes_on_the_results": {"known_limit": "There is no Hubbard U, and no spin unless the metal is a magnet, so the oxide's metal ions at the cut face may be poorly described. ", "warnings": ["The ceramic's top, from which the height is taken, is at its highest O, and 0.35 Å above the bare face's. Of the atoms in its outer 1 Å, 2 of 6 O have risen by 0.33 to 0.35 Å and 3 of 3 V have risen by 0.14 to 0.21 Å. The rest have kept their heights within 0.1 Å.", "The ceramic itself would cleave for less than the work of adhesion, at 3.02 J/m²."]}, "run_times": ["search of a film's placings with PET-MAD (69 atoms): 59 s on 16 vCPUs (AMD EPYC).", "r²SCAN+rVV10 relaxation of a slab, 5 runs (24 to 69 atoms): 23 to 532 s each on 16 vCPUs (AMD EPYC)."]}